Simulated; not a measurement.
{"formula": "Li2CaHfCl8", "space_group": "P-1", "property": "effective masses", "method": {"name": "r²SCAN+rVV10 without spin–orbit coupling or phonons, as the bare bands' conductivity masses, averaged over each edge's carriers at 300 K", "program": "The DFT code and BoltzTraP2 26.3.1", "known_error": "We have no test on bands as narrow as its holes', whose masses depend strongly on the functional, and whose real carriers often hop as small polarons, while in our tests the electrons' masses of 12 semiconductors were 8% off HSE06's."}, "notes": ["A carrier's mass is the harmonic mean over directions.", "The distance to the next band is the least at one k-point, among the states within 0.1 eV of the edge.", "Coordinates of k are in the reciprocal axes of the conventional cell.", "The remaining notes are on the crystal's structure and ground state.", "The gap of a halide in r²SCAN+rVV10 is typically 25 to 35% too narrow, by our tests."], "structure": {"cell": {"a": 6.336, "b": 6.378, "c": 7.882, "alpha": 72.37, "beta": 88.96, "gamma": 78.58}, "sites": [["Li", "2i", 0.4595, 0.3512, 0.1857], ["Ca", "1a", 0, 0, 0], ["Hf", "1b", 0, 0, 0.5], ["Cl", "2i", 0.1226, 0.2231, 0.6676], ["Cl", "2i", 0.1007, 0.2524, 0.2129], ["Cl", "2i", 0.356, 0.7625, 0.5347], ["Cl", "2i", 0.3924, 0.7402, 0.0609]], "relaxed_in": "r²SCAN+rVV10", "starting_structure": "a calculated one from the Alexandria database"}, "values": {"electron_mass_mₑ": 2.1, "electron_masses_by_direction_mₑ": {"along c": 0.96, "at 15° from the normal to the ac plane": 2.9, "at 3° from the normal to the bc plane": 45}, "electron_density_of_states_mass_mₑ": 3.3, "effective_density_of_conduction_states_at_300_K_per_cm3": 1.5e+20, "conduction_bottom_at": "zone-boundary point k = (0, 0.5, 0)", "distance_to_the_next_conduction_band_eV": 0.29, "hole_mass_mₑ": 5.2, "hole_masses_by_direction_mₑ": {"at 10° from [110]": 2.9, "at 15° from [1−10]": 6.3, "at 11° from the normal to the ab plane": 13}, "hole_density_of_states_mass_mₑ": 5.4, "effective_density_of_valence_states_at_300_K_per_cm3": 3.2e+20, "valence_top_at": "Γ", "distance_to_the_next_valence_band_eV": 0.05}, "ground_state": {"method": "r²SCAN+rVV10", "program": "dft", "energy_above_hull_meV_per_atom": 50, "magnetic_order": "none"}, "run_times": {"this_property": ["r²SCAN+rVV10 single point with band energies, 5 runs (12 atoms, 36 k-points): from 14 s (bands at 100 k-points) to 22 s (bands at 266 k-points) on 16 vCPUs (Intel Xeon), summing to 93 s.", "BoltzTraP2, band interpolation and Boltzmann transport (12 atoms, 7 bands, 633 irreducible k-points): 12 s on 4 vCPUs (AMD EPYC).", "Together these used 26 vCPU-minutes."]}}